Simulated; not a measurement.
{"formula": "Sr2PH", "space_group": "P2_1/c", "property": "spin–orbit splittings at the band edges", "method": {"name": "r²SCAN with spin–orbit coupling", "program": "dft", "known_error": "In our tests on 11 semiconductors with no atom heavier than tellurium, r²SCAN's split-off energies were typically 5% under the measured ones (in Carrier and Wei, arXiv:cond-mat/0403409), while its gaps are usually too narrow, and its spin splittings have had only one test against measurement (Sakano et al., arXiv:1205.3005)."}, "notes": ["The bands, and so the gap, were made self-consistent with spin–orbit coupling, with no atom moved.", "The crystal has an inversion, which with time reversal keeps every level twofold, so no band's spins are split.", "Coordinates of k are in the reciprocal axes of the conventional cell.", "The remaining notes are on the crystal's structure and ground state.", "The gap in r²SCAN is typically 20 to 30% too narrow, by our tests."], "structure": {"cell": {"a": 7.302, "b": 7.884, "c": 7.114, "beta": 103.63}, "sites": [["Sr", "4e", 0.0692, 0.1245, 0.2685], ["Sr", "4e", 0.4193, 0.7402, 0.4845], ["P", "4e", 0.2982, 0.0612, 0.6884], ["H", "4e", 0.1414, 0.6517, 0.631]], "relaxed_in": "r²SCAN", "starting_structure": "a calculated one from the Alexandria database"}, "values": {"r²SCAN_gap_without_the_coupling_eV": 1.93, "r²SCAN_gap_with_the_coupling_eV": 1.93, "valence_top_at": "zone-boundary point k = (0.5, 0, 0)", "conduction_bottom_at": "near k = (0, 0.25, 0)", "valence_spin_splitting_meV": 0, "valence_spin_splitting_coefficient_α_eV_Å": 0, "conduction_spin_splitting_meV": 0, "conduction_spin_splitting_coefficient_α_eV_Å": 0}, "ground_state": {"method": "r²SCAN", "program": "dft", "energy_above_hull_meV_per_atom": 0, "magnetic_order": "none"}, "notes_on_the_results": {"notes": ["Without the coupling, neither edge is a threefold level that lies clear of the other bands, so no split-off energy is given."]}, "run_times": {"this_property": ["r²SCAN+SOC single point with band energies (16 atoms, 30 k-points, with a search for the band edges over many further k-points): 23 s on 16 vCPUs (Intel Xeon)."]}}